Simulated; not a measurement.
{"formula": "Ag2In2SiSe6", "space_group": "Cc", "property": "surface energy and band edges", "of": {"face": "(2 0 -1)", "terminations": ["Ag, with Se at 0.17 Å, Se at 0.55 Å, half a plane of Se at 0.76 Å and InSe at 1.03 Å beneath it as cut", "half a plane of Se, with Se at 1.82 Å beneath it as cut"]}, "method": {"name": "r²SCAN+rVV10 on a slab", "program": "dft"}, "notes": ["The cut isn't flat, but goes round some atoms.", "The slab's two sides differ, so its energy and stress are their means, and any pair of numbers is in the order of the terminations.", "The slab is bare and stoichiometric. A learned potential (PET-OMat) chose its cut and starting positions, from which r²SCAN+rVV10 relaxed it, with its middle held.", "The remaining notes are on the crystal's structure and ground state.", "r²SCAN+rVV10 puts Cu's and Ag's filled d levels too high, so such a compound's gap is typically 0.6 to 1.1 eV too narrow, and can close."], "caution": "Some of these results are doubtful; see the notes after them.", "structure": {"cell": {"a": 12.702, "b": 7.45, "c": 12.642, "beta": 109.45}, "sites": [["Ag", "4a", 0, 0.0918, 0], ["Ag", "4a", 0.2013, 0.2931, 0.6633], ["In", "4a", 0.0198, 0.4047, 0.3087], ["In", "4a", 0.3376, 0.0598, 0.0079], ["Si", "4a", 0.2723, 0.2356, 0.25], ["Se", "4a", 0.0107, 0.2617, 0.494], ["Se", "4a", 0.1962, 0.0058, 0.8043], ["Se", "4a", 0.1976, 0.2674, 0.0619], ["Se", "4a", 0.2285, 0.4796, 0.335], ["Se", "4a", 0.392, 0.2391, 0.6214], ["Se", "4a", 0.4598, 0.2466, 0.2946]], "relaxed_in": "r²SCAN+rVV10", "starting_structure": "a calculated one from the Materials Project", "slab": {"atoms": 44, "thickness_A": 12.5, "surface_cell": {"a": 7.45, "b": 12.67, "gamma": 72.9}}}, "values": {"mean_surface_energy_J_per_m2": null, "ionisation_energy_eV": null, "electron_affinity_eV": null}, "ground_state": {"method": "r²SCAN+rVV10", "program": "dft", "energy_above_hull_meV_per_atom": 0, "magnetic_order": "none"}, "notes_on_the_results": {"notes": ["More than 3.5 Å below the face, neighbouring atoms move 0.6 Å against each other as the slab relaxes, so it may no longer be a piece of this crystal. So its figures are unreliable, and none is given as a value.", "The cut breaks 4.4 In–Se (2.61 to 2.65 Å) and 3.3 Ag–Se (2.68 to 2.75 Å) bonds per nm², besides 1.1 Ag–Se (3.43 Å) contacts, for the two new faces together."], "on_the_method": {"known_error": "None applies, since it gives no value."}}, "run_times": {"this_property": ["The learned potential PET-OMat, first guess at the structure, which DFT may not use (22 atoms): 9 s on 4 vCPUs (AMD EPYC).", "The learned potential PET-OMat, screening and relaxations of candidate slabs, 5 runs (at most 128 atoms): from 68 s (1 face) to 6.0 min (14 faces) on 16 vCPUs, summing to 13 min.", "r²SCAN+rVV10 single point, 35 runs: from 17 s (22 atoms, 48 k-points) to 15 min (132 atoms, 20 k-points, cell with vacuum) on 16 vCPUs, summing to 1.7 h.", "r²SCAN+rVV10 relaxation in a fixed cell, 3 runs (44 atoms, 6 k-points, cell with vacuum): from 65 s (7 steps) to 91 s (9 steps) on 16 vCPUs (AMD EPYC), summing to 3.7 min.", "r²SCAN+rVV10 single point with band energies, 2 runs (22 atoms, bands at 1 k-point): 14 s (32 k-points) and 14 s (30 k-points) on 16 vCPUs (AMD EPYC).", "HSE06 single point (22 atoms, 30 k-points): 42 s on 32 vCPUs (AMD EPYC).", "Together these used 33 vCPU-hours.", "These runs were for 9 cuts of its faces together."]}}